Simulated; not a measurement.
{"formula": "VTcSe4", "space_group": "Cm", "property": "band gap", "method": {"name": "HSE06, without phonons or spin–orbit coupling, but for the values that name the coupling", "program": "dft", "known_error": "We have no test on such crystals, and in our tests on other compounds of early transition metals HSE06 was usually wider than the measured gap, mostly an edge of absorption, by 0.4 to 1.0 eV."}, "notes": ["HSE06's band edges were sought on its k-mesh, at points where the ground state's bands lie at or near their edges, and where its own levels pointed to a narrower gap. So a place that symmetry doesn't fix is usually taken from those bands, and is only rough.", "The change that spin–orbit coupling makes to the gap is from HSE06 made self-consistent with it.", "Coordinates of k are in the reciprocal axes of the conventional cell."], "caution": "Some of these results are doubtful; see the notes after them.", "values": {"band_gap_eV": 0.1, "gap_type": "indirect", "valence_top_at": "near k = (0.47, 0.07, −0.04)", "conduction_bottom_at": "near k = (0.9, 0.14, −0.02)", "least_direct_gap_eV": 0.23, "least_direct_gap_at": "near k = (0.51, 0.1, −0.04)", "band_gap_with_spin_orbit_eV": 0.0}, "structure": {"cell": {"a": 13.218, "b": 3.236, "c": 5.822, "beta": 102.26}, "sites": [["V", "2a", 0, 0, 0], ["Tc", "2a", 0.4888, 0, 0.6101], ["Se", "2a", 0.0997, 0, 0.4276], ["Se", "2a", 0.3902, 0, 0.1758], ["Se", "2a", 0.6328, 0, 0.9605], ["Se", "2a", 0.855, 0, 0.6632]], "relaxed_in": "r²SCAN+rVV10", "starting_structure": "a calculated one from the Alexandria database"}, "ground_state": {"method": "r²SCAN+rVV10", "program": "dft", "energy_above_hull_meV_per_atom": 57, "band_gap_eV": 0.0, "magnetic_order": "none"}, "notes_on_the_results": {"notes": ["At their nearest, the two edges' k-points lie 0.26 Å⁻¹ apart.", "With the coupling, the bands touch or nearly do, so any gap is under 0.05 eV.", "The real crystal may still have a narrow gap."]}, "run_times": {"this_property": ["HSE06 single point with band energies, 5 runs (6 atoms, 135 k-points): from 33 s to 47 s (both of those: bands at 15 k-points) on 16 vCPUs (Intel Xeon), summing to 3.5 min.", "HSE06 single point (6 atoms, 135 k-points): 42 s on 16 vCPUs (Intel Xeon).", "r²SCAN+SOC single point with band energies (6 atoms, 240 k-points, with a search for the band edges over many further k-points): 32 s on 16 vCPUs (Intel Xeon).", "HSE06+SOC single point with band energies (6 atoms, 135 k-points, bands at 5 k-points): 4.6 min on 16 vCPUs (Intel Xeon).", "r²SCAN single point, 2 runs (6 atoms): 8 s (80 k-points) and 47 s (756 k-points) on 4 vCPUs (Intel Xeon).", "r²SCAN single point with band energies (6 atoms, 392 k-points, bands at 477 k-points): 30 s on 16 vCPUs (Intel Xeon).", "Together these used 2.7 vCPU-hours."]}}